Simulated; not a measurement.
{"formula": "Ca2Al2SiO7", "space_group": "P2_1", "property": "Raman spectrum", "method": {"name": "harmonic modes at Γ, from force constants, Born charges and Raman tensors by perturbation theory in r²SCAN, with Placzek's formula for a powder's areas at 532 nm and 300 K, off resonance", "program": "The DFT code, with our own scripts for the modes, their symmetries and their areas", "known_error": "In our tests on 40 insulators, half of 110 measured Raman lines were met within 1.4%, and nine in ten within 7%; the line of largest area was the one that is measured strongest in 8 of 10 crystals (whose spectra we took from memory), and no efficiency was set against a measured one."}, "notes": ["Strongest means of largest area. Widths aren't calculated, and a narrow line may stand taller.", "Only a few kinds of bond are examined in naming a mode's motion, so it may also stretch others.", "Stability away from Γ wasn't calculated.", "The remaining notes are on the crystal's structure and ground state.", "The gap in r²SCAN is typically 20 to 30% too narrow, by our tests."], "caution": "The crystal's structure or ground state is in some doubt; see the notes after the results.", "structure": {"cell": {"a": 5.044, "b": 7.674, "c": 7.698, "beta": 90.76}, "sites": [["Ca", "2a", 0.0042, 0, 0.3974], ["Ca", "2a", 0.0213, 0.32, 0.0721], ["Al", "2a", 0.4626, 0.5251, 0.8938], ["Al", "2a", 0.4982, 0.6662, 0.256], ["Si", "2a", 0.4472, 0.8114, 0.6068], ["O", "2a", 0.1978, 0.0247, 0.1119], ["O", "2a", 0.236, 0.3097, 0.3968], ["O", "2a", 0.2996, 0.7491, 0.425], ["O", "2a", 0.3023, 0.3338, 0.8216], ["O", "2a", 0.3077, 0.5741, 0.0902], ["O", "2a", 0.3105, 0.0008, 0.6441], ["O", "2a", 0.3204, 0.6832, 0.7535]], "relaxed_in": "r²SCAN", "starting_structure": "a calculated one from the Alexandria database"}, "values": {"lines_allowed_by_symmetry": 69, "strongest_line_cm-1": 611, "strongest_line_percent_of_area": 27, "strongest_line_efficiency_1e-9_per_cm_per_sr": 21, "total_efficiency_1e-9_per_cm_per_sr": 79, "lines": [{"frequency_cm-1": 82, "symmetry": "B", "area_percent_of_strongest": 1, "kinetic_energy_and_motion": "O 50%, Ca 47%"}, {"frequency_cm-1": 87, "symmetry": "A", "area_percent_of_strongest": 13, "kinetic_energy_and_motion": "Ca 84%"}, {"frequency_cm-1": 101, "symmetry": "A", "area_percent_of_strongest": 2, "kinetic_energy_and_motion": "O 58%, Ca 28%"}, {"frequency_cm-1": 103, "symmetry": "B", "area_percent_of_strongest": 2, "kinetic_energy_and_motion": "O 52%, Ca 35%"}, {"frequency_cm-1": 146, "symmetry": "A", "area_percent_of_strongest": "<1", "kinetic_energy_and_motion": "Ca 75%, O 18%"}, {"frequency_cm-1": 159, "symmetry": "B", "area_percent_of_strongest": 2, "kinetic_energy_and_motion": "Ca 70%, O 22%"}, {"frequency_cm-1": 162, "symmetry": "A", "area_percent_of_strongest": 6, "kinetic_energy_and_motion": "Ca 46%, O 35%"}, {"frequency_cm-1": 176, "symmetry": "B", "area_percent_of_strongest": 1, "kinetic_energy_and_motion": "O 45%, Ca 25%, Al 17%"}, {"frequency_cm-1": 178, "symmetry": "A", "area_percent_of_strongest": 1, "kinetic_energy_and_motion": "Ca 65%, O 24%"}, {"frequency_cm-1": 185, "symmetry": "B", "area_percent_of_strongest": 2, "kinetic_energy_and_motion": "Ca 68%, O 20%"}, {"frequency_cm-1": 190, "symmetry": "A", "area_percent_of_strongest": 6, "kinetic_energy_and_motion": "Ca 41%, O 34%"}, {"frequency_cm-1": 195, "symmetry": "A", "area_percent_of_strongest": 1, "kinetic_energy_and_motion": "O 62%"}, {"frequency_cm-1": 202, "symmetry": "A", "area_percent_of_strongest": 3, "kinetic_energy_and_motion": "O 53%, Ca 23%, Al 20%"}, {"frequency_cm-1": 215, "symmetry": "B", "area_percent_of_strongest": 9, "kinetic_energy_and_motion": "O 72%, Al 16%"}, {"frequency_cm-1": 217, "symmetry": "A", "area_percent_of_strongest": 8, "kinetic_energy_and_motion": "O 67%"}, {"frequency_cm-1": 227, "symmetry": "B", "area_percent_of_strongest": "<1", "kinetic_energy_and_motion": "O 51%, Ca 38%"}, {"frequency_cm-1": 228, "symmetry": "A", "area_percent_of_strongest": 4, "kinetic_energy_and_motion": "O 46%, Al 32%, Ca 20%"}, {"frequency_cm-1": 235, "symmetry": "B", "area_percent_of_strongest": 1, "kinetic_energy_and_motion": "Ca 47%, O 42%"}, {"frequency_cm-1": 243, "symmetry": "A", "area_percent_of_strongest": 11, "kinetic_energy_and_motion": "Ca 46%, O 36%"}, {"frequency_cm-1": 248, "symmetry": "A", "area_percent_of_strongest": 5, "kinetic_energy_and_motion": "Ca 55%, O 40%"}, {"frequency_cm-1": 250, "symmetry": "B", "area_percent_of_strongest": 2, "kinetic_energy_and_motion": "O 44%, Ca 43%"}, {"frequency_cm-1": 264, "symmetry": "B", "area_percent_of_strongest": 3, "kinetic_energy_and_motion": "Ca 54%, O 36%"}, {"frequency_cm-1": 265, "symmetry": "B", "area_percent_of_strongest": 1, "kinetic_energy_and_motion": "O 80%"}, {"frequency_cm-1": 271, "symmetry": "A", "area_percent_of_strongest": 2, "kinetic_energy_and_motion": "O 73%, Ca 17%"}, {"frequency_cm-1": 273, "symmetry": "B", "area_percent_of_strongest": 3, "kinetic_energy_and_motion": "O 75%"}, {"frequency_cm-1": 279, "symmetry": "A", "area_percent_of_strongest": 3, "kinetic_energy_and_motion": "O 65%, Al 20%"}, {"frequency_cm-1": 283, "symmetry": "B", "area_percent_of_strongest": 2, "kinetic_energy_and_motion": "O 51%, Ca 30%"}, {"frequency_cm-1": 290, "symmetry": "A", "area_percent_of_strongest": 4, "kinetic_energy_and_motion": "O 86%"}, {"frequency_cm-1": 295, "symmetry": "A", "area_percent_of_strongest": 12, "kinetic_energy_and_motion": "O 84%"}, {"frequency_cm-1": 311, "symmetry": "B", "area_percent_of_strongest": 8, "kinetic_energy_and_motion": "O 69%, Al 16%"}, {"frequency_cm-1": 314, "symmetry": "A", "area_percent_of_strongest": 8, "kinetic_energy_and_motion": "O 77%"}, {"frequency_cm-1": 330, "symmetry": "B", "area_percent_of_strongest": 1, "kinetic_energy_and_motion": "O 42%, Al 34%, Ca 21%"}, {"frequency_cm-1": 352, "symmetry": "A", "area_percent_of_strongest": 1, "kinetic_energy_and_motion": "O 60%, Al 35%"}, {"frequency_cm-1": 357, "symmetry": "B", "area_percent_of_strongest": "<1", "kinetic_energy_and_motion": "O 61%, Al 24%"}, {"frequency_cm-1": 371, "symmetry": "B", "area_percent_of_strongest": 2, "kinetic_energy_and_motion": "O 67%, Al 16%"}, {"frequency_cm-1": 393, "symmetry": "B", "area_percent_of_strongest": "<1", "kinetic_energy_and_motion": "O 71%, Al 21%"}, {"frequency_cm-1": 393, "symmetry": "A", "area_percent_of_strongest": 1, "kinetic_energy_and_motion": "O 69%, Al 25%"}, {"frequency_cm-1": 420, "symmetry": "A", "area_percent_of_strongest": 2, "kinetic_energy_and_motion": "O 72%, Al 21%"}, {"frequency_cm-1": 425, "symmetry": "B", "area_percent_of_strongest": "<1", "kinetic_energy_and_motion": "O 69%, Al 25%"}, {"frequency_cm-1": 450, "symmetry": "A", "area_percent_of_strongest": 3, "kinetic_energy_and_motion": "O 57%, Al 31%"}, {"frequency_cm-1": 451, "symmetry": "B", "area_percent_of_strongest": 2, "kinetic_energy_and_motion": "O 57%, Al 26%, Si 15%"}, {"frequency_cm-1": 469, "symmetry": "A", "area_percent_of_strongest": 5, "kinetic_energy_and_motion": "O 83%"}, {"frequency_cm-1": 495, "symmetry": "B", "area_percent_of_strongest": "<1", "kinetic_energy_and_motion": "O 83%"}, {"frequency_cm-1": 519, "symmetry": "A", "area_percent_of_strongest": 3, "kinetic_energy_and_motion": "O 84%"}, {"frequency_cm-1": 524, "symmetry": "B", "area_percent_of_strongest": "<1", "kinetic_energy_and_motion": "O 87%"}, {"frequency_cm-1": 576, "symmetry": "B", "area_percent_of_strongest": "<1", "kinetic_energy_and_motion": "O 82%"}, {"frequency_cm-1": 611, "symmetry": "A", "area_percent_of_strongest": 100, "kinetic_energy_and_motion": "O 77%, Al 21%"}, {"frequency_cm-1": 626, "symmetry": "B", "area_percent_of_strongest": 1, "kinetic_energy_and_motion": "O 72%, Al 15%"}, {"frequency_cm-1": 628, "symmetry": "A", "area_percent_of_strongest": 4, "kinetic_energy_and_motion": "O 47%, Al 30%, Si 23%"}, {"frequency_cm-1": 657, "symmetry": "B", "area_percent_of_strongest": 2, "kinetic_energy_and_motion": "O 55%, Al 36%"}, {"frequency_cm-1": 662, "symmetry": "A", "area_percent_of_strongest": 10, "kinetic_energy_and_motion": "O 50%, Al 44%"}, {"frequency_cm-1": 672, "symmetry": "A", "area_percent_of_strongest": 30, "kinetic_energy_and_motion": "O 63%, Al 23%"}, {"frequency_cm-1": 696, "symmetry": "B", "area_percent_of_strongest": 1, "kinetic_energy_and_motion": "Al 52%, O 36%"}, {"frequency_cm-1": 697, "symmetry": "A", "area_percent_of_strongest": 3, "kinetic_energy_and_motion": "Al 52%, O 39%"}, {"frequency_cm-1": 719, "symmetry": "B", "area_percent_of_strongest": "<1", "kinetic_energy_and_motion": "O 52%, Al 36%"}, {"frequency_cm-1": 800, "symmetry": "A", "area_percent_of_strongest": 15, "kinetic_energy_and_motion": "O 66%, Al 34%"}, {"frequency_cm-1": 809, "symmetry": "B", "area_percent_of_strongest": 1, "kinetic_energy_and_motion": "O 57%, Al 42%"}, {"frequency_cm-1": 816, "symmetry": "A", "area_percent_of_strongest": 2, "kinetic_energy_and_motion": "O 69%, Al 31%"}, {"frequency_cm-1": 818, "symmetry": "B", "area_percent_of_strongest": 2, "kinetic_energy_and_motion": "O 73%, Al 25%"}, {"frequency_cm-1": 852, "symmetry": "A", "area_percent_of_strongest": 2, "kinetic_energy_and_motion": "O 71%, Al 26%"}, {"frequency_cm-1": 861, "symmetry": "B", "area_percent_of_strongest": "<1", "kinetic_energy_and_motion": "O 70%, Al 26%"}, {"frequency_cm-1": 892, "symmetry": "A", "area_percent_of_strongest": 6, "kinetic_energy_and_motion": "O 69%, Si 30%; stretches Si–O"}, {"frequency_cm-1": 916, "symmetry": "B", "area_percent_of_strongest": 5, "kinetic_energy_and_motion": "O 81%; stretches Si–O"}, {"frequency_cm-1": 919, "symmetry": "A", "area_percent_of_strongest": 17, "kinetic_energy_and_motion": "O 80%; stretches Si–O"}, {"frequency_cm-1": 957, "symmetry": "B", "area_percent_of_strongest": 3, "kinetic_energy_and_motion": "O 67%, Si 29%; stretches Si–O"}, {"frequency_cm-1": 970, "symmetry": "A", "area_percent_of_strongest": 6, "kinetic_energy_and_motion": "O 67%, Si 30%; stretches Si–O"}, {"frequency_cm-1": 974, "symmetry": "B", "area_percent_of_strongest": 3, "kinetic_energy_and_motion": "O 66%, Si 32%; stretches Si–O"}, {"frequency_cm-1": 1012, "symmetry": "A", "area_percent_of_strongest": 2, "kinetic_energy_and_motion": "O 66%, Si 31%; stretches Si–O"}, {"frequency_cm-1": 1014, "symmetry": "B", "area_percent_of_strongest": "<1", "kinetic_energy_and_motion": "O 64%, Si 33%; stretches Si–O"}], "optical_modes_by_where_symmetry_allows_them": {"Raman and infrared": "35A + 34B"}, "mean_electronic_permittivity": 2.83}, "ground_state": {"method": "r²SCAN", "program": "dft", "energy_above_hull_meV_per_atom": 0, "magnetic_order": "none"}, "notes_on_the_results": {"notes": ["In the vibration at 611 cm⁻¹, with the largest move of an atom taken as 0.1 Å, the first-order changes of length include 0.00 to +0.10 Å for Al–O (1.71 to 1.77 Å long, and changing most at 1.76) and −0.06 to 0.00 Å for Ca–O (2.38 to 2.82 Å long, and changing most at 2.41).", "For the three strongest lines, the sites with at least 15% of the kinetic energy are: O4 (34%), O5 (19%) and Al1 (16%) in the A line at 611 cm⁻¹; O6 (45%) and Al2 (22%) in the A line at 672 cm⁻¹; O6 (51%) and O2 (19%) in the A line at 919 cm⁻¹. An element's sites are numbered in the structure's order.", "Polar modes are given at their transverse frequencies, with only the Raman area that is scattered within about 15 cm⁻¹ of those. Their longitudinal and oblique waves scatter at other frequencies, up to 1061 cm⁻¹, and are left out of the lines, the total and the shares.", "The remaining notes are on the crystal's structure and ground state.", "Learned potentials relaxed some other structures of this formula and put them higher, and DFT didn't calculate them, so one may still be lower."]}, "run_times": {"this_property": ["r²SCAN DFPT Γ-point phonons, permittivity and Born charges with their ground state (24 atoms, 45 k-points, further k-points of its own for the field's response): 65 s on 16 vCPUs (AMD EPYC).", "r²SCAN DFPT Raman tensors and χ⁽²⁾ with their ground state (24 atoms, 12 k-points, 45-point k-mesh for the density and further k-points of its own for the field's response): 93 s on 16 vCPUs (Intel Xeon).", "Together these used 42 vCPU-minutes."]}}